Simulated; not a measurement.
{"formula": "Ag5TeO4", "space_group": "C2/m", "property": "orbital make-up of the electronic states", "method": {"name": "r²SCAN, with Löwdin's projections of the states", "program": "our DFT code", "known_error": "In our tests on 61 crystals, our DFT code and VASP agreed within 0.05 eV on a centre and 1 point on a share nine times in ten, but another choice of orbitals often changes a share by 10 to 60% of itself, and typically moves a centre by 0.1 eV, or by 0.3 for an early metal's d and 0.7 for a metal's p."}, "notes": ["Our DFT code projects the states on free atoms' orbitals, made orthogonal by Löwdin's method, and our own script averages over energy, so counts and shares are approximate.", "A shell's centre is the mean energy of the middle 80% of its filled states, over all its element's atoms, and its marks are the means around their 10% and 90% points. Its count includes its share of the bonds, so a formally empty shell has one too.", "What a shell has below the lowest energy that is counted, as in the 2s bands of N, O and F, is left out, so its count can be short.", "Energies are from the Fermi level, and states are counted down to −12 eV, or −17 for Te 5s. A shell may have gaps between its marks, so its centre is a mean and needn't be a level. Weight in a distant band can pull a mark far out, and the centre too.", "Densities of states are of both spins, and are converged to about 5%, except beside narrow peaks and in dips. Those at the Fermi level are averaged over about 0.1 eV, so beside a steep edge they take in its tail.", "These states are calculated without spin–orbit coupling, which would split Te 5p."], "caution": "Some of these results are doubtful; see the notes after them.", "structure": {"cell": {"a": 12.357, "b": 3.069, "c": 7.986, "beta": 103.69}, "sites": [["Ag", "2a", 0, 0, 0], ["Ag", "4i", 0.3127, 0, 0.7318], ["Ag", "4i", 0.3316, 0, 0.0944], ["Te", "2c", 0, 0, 0.5], ["O", "4i", 0.1488, 0, 0.4916], ["O", "4i", 0.4734, 0, 0.3315]], "relaxed_in": "r²SCAN", "starting_structure": "a calculated one from the Alexandria database"}, "values": {"filled_shells": {"Ag 4d": {"electrons_per_atom": 9.9, "centre_eV": -4.03, "lower_mark_eV": -5.6, "upper_mark_eV": -2.6}, "Te 5s": {"electrons_per_atom": 0.8, "centre_eV": -11.6, "lower_mark_eV": -12.5, "upper_mark_eV": -8.0}, "Te 5p": {"electrons_per_atom": 1.3, "centre_eV": -7.54, "lower_mark_eV": -9.0, "upper_mark_eV": -4.3}, "O 2p": {"electrons_per_atom": 4.9, "centre_eV": -4.56, "lower_mark_eV": -8.0, "upper_mark_eV": -1.9}}, "states_at_the_fermi_level_per_eV_per_atom": 0.095, "mean_states_per_eV_per_atom_in_ranges_from_the_fermi_level": {"−1.5 to 0 eV": 0.11, "−0.3 to 0 eV": 0.093, "0 to 0.3 eV": 0.11, "0 to 1.5 eV": 0.13}, "shares_at_the_fermi_level_percent": {"Ag 4d": 14, "O 2p": 13, "Te 5s": 4, "the rest": 69}, "states_at_the_fermi_level_per_eV_per_atom_of_its_element": {"Ag 4d": 0.026, "Te 5s": 0.035, "Te 5p": 0.005, "O 2p": 0.031}}, "ground_state": {"method": "r²SCAN", "program": "our DFT code", "energy_above_hull_meV_per_atom": 83, "magnetic_order": "none"}, "notes_on_the_results": {"notes": ["Within 1.5 eV of the Fermi level the density of states, per eV and atom and averaged over about 0.1 eV, is highest (0.30) at the lower end of that range. Within 1.5 eV of the Fermi level it is lowest (0.085) at −0.45 eV.", "The rest of the states lies in shells that aren't named, such as most elements' outer s, or in no orbital, as between the atoms. At the Fermi level it is so large that the named shells are a poor description. Most metals' empty p shells aren't projected on, so their neighbours' counts and shares take in part of that weight."]}, "run_times": {"this_property": ["Our DFT code, r²SCAN single point with density of states (10 atoms, 720 k-points, 4,356-point k-mesh for the density of states): 44 s on 16 vCPUs (AMD EPYC)."]}}